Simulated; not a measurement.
{"formula": "K2PdSe10", "space_group": "Pbam", "property": "relaxed structure and ground state", "method": {"name": "SCAN", "program": "VASP 6.6.1", "in_general": "The crystal is relaxed with density functional theory in VASP, a plane-wave PAW code, using SCAN, a meta-GGA functional, with spin. DFT starts from a learned potential's guess (PET-MAD or PET-OMat) where that lies near the starting structure, and from the starting structure too where the guess goes far. A few collinear magnetic orders are tried wherever a moment survives, and the relaxation keeps the starting symmetry unless such an order lowers it. All this is at 0 K, for perfectly ordered crystals, without zero-point energy, spin–orbit coupling, a Hubbard U or long-range dispersion forces. VASP gives the energies, forces and stresses, and our own optimiser moves the atoms and the cell, with the stress corrected for the finite cutoff."}, "structure": {"cell": {"a": 8.39, "b": 16.604, "c": 11.152}, "sites": [["K", "4g", 0.221, 0.1196, 0], ["K", "4h", 0.249, 0.3881, 0.5], ["Pd", "4e", 0, 0, 0.2517], ["Se", "4g", 0.1479, 0.4084, 0], ["Se", "4h", 0.1793, 0.1772, 0.5], ["Se", "8i", 0.033, 0.855, 0.2313], ["Se", "8i", 0.1569, 0.6501, 0.3322], ["Se", "8i", 0.2043, 0.3258, 0.1667], ["Se", "8i", 0.2118, 0.5165, 0.2704]], "relaxed_in": "SCAN", "starting_structure": "a measured one from the Crystallography Open Database", "before_relaxation": {"space_group": "Pbam", "cell": {"a": 8.293, "b": 16.432, "c": 10.987}, "sites": [["K", "4g", 0.2224, 0.1256, 0], ["K", "4h", 0.2329, 0.3881, 0.5], ["Pd", "4e", 0, 0, 0.2515], ["Se", "4g", 0.1464, 0.4106, 0], ["Se", "4h", 0.1729, 0.1763, 0.5], ["Se", "8i", 0.0353, 0.8535, 0.2322], ["Se", "8i", 0.1555, 0.6524, 0.3329], ["Se", "8i", 0.1992, 0.3249, 0.1666], ["Se", "8i", 0.2083, 0.5175, 0.2692]]}}, "values": {"volume_Å3_per_atom": 29.88, "density_g_per_cm3": 4.17, "formation_energy_eV_per_atom": -0.456, "band_gap_eV": 1.06, "least_direct_gap_eV": 1.06, "magnetic_order": "none"}, "measured": ["The calculation began from the structure of COD 8107492 (Kim, Zeitschrift für Kristallographie - New Crystal Structures, 2023, doi:10.1515/ncrs-2023-0081)."], "notes_on_the_results": {"notes": ["Relaxed K₂PdSe₁₀: space group Pbam, 52 atoms in the primitive cell, 29.88 Å³ per atom, 4.17 g/cm³", "Neighbours: K1 and K2 have 10 Se at 3.35 to 3.94 Å and 2 Pd at 3.91 to 3.94 Å [2 more Se at 4.44 to 4.55 Å]. Pd has 4 Se (2 at 2.43 and 2 at 2.44 Å) [PdSe₄ square]. Se1, Se2, Se4 and Se5 have 2 Se at 2.36 to 2.37 Å (104 to 108° apart) and 2 K at 3.55 to 3.94 Å. Se3 and Se6 have 1 Se at 2.37 Å, 1 Pd at 2.43 to 2.44 Å (Se–Se–Pd 109 to 110°) and 2 K at 3.35 to 3.55 Å.", "DFT ends in this structure both from the starting structure and from a learned potential's guess.", "Formation energy: −0.456 eV per atom, from bcc K (space group Im-3m), fcc Pd (space group Fm-3m, ferromagnetic in SCAN, unlike the real metal) and trigonal Se (space group P3_121).", "Magnetism: no moments survive from a start with parallel spins.", "Band gap (SCAN): 1.06 eV, direct, at Γ."]}, "run_times": {"this_calculation": ["The learned potential PET-MAD, first guess at the structure, which DFT may not use (52 atoms): 24 s on 4 vCPUs (AMD EPYC).", "VASP, SCAN single point, 3 runs (52 atoms): from 16 min (4 k-points, spin-polarised, light settings) to 28 min (18 k-points) on 16 vCPUs (AMD EPYC), summing to 61 min.", "The learned potential PET-OMat, finite-difference Hessian to precondition DFT's relaxation, 2 runs (52 atoms): 16 to 17 s each on 4 vCPUs (AMD EPYC).", "VASP, SCAN relaxation, 2 runs (52 atoms, 4 k-points, 3 steps): 23 to 34 min each on 16 vCPUs (AMD EPYC).", "VASP, SCAN single point with band energies (52 atoms, 8 k-points, bands at 37 k-points): 88 min on 16 vCPUs (AMD EPYC).", "Together these used 55 vCPU-hours."]}}